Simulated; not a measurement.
{"formula": "Y8Pt3Te4S", "space_group": "R-3m", "property": "relaxed structure and formation energy", "method": {"name": "r²SCAN+rVV10", "program": "dft"}, "notes": ["A learned potential took the relaxation's first steps, and DFT finished it. No distortion of lower symmetry was looked for, except any that an order of spins or orbitals brings, so the crystal may be unstable against one.", "The values with spin–orbit coupling rest on a further run, with no atom moved. All the others leave it out.", "The hull is built from a list of measured and predicted phases of these elements, in the same method. Most of those were relaxed by a learned potential and then loosely by DFT, which in a few left the potential's cell as it was.", "In our tests the cohesive energies of 22 transition metals missed by 0.4 eV per atom on average, and a compound carries its elements' errors in proportion.", "The states at the Fermi level are averaged over about 0.1 eV.", "A label such as Y1 counts that element's sites, in the structure's order.", "Our list of phases has no other structure of this formula, so none was compared."], "structure": {"cell": {"a": 8.286, "c": 21.415}, "sites": [["Y", "6c", 0, 0, 0.2362], ["Y", "18h", 0.1639, 0.8361, 0.0953], ["Pt", "9d", 0.5, 0, 0.5], ["Te", "3a", 0, 0, 0], ["Te", "9e", 0.5, 0, 0], ["S", "3b", 0, 0, 0.5]], "relaxed_in": "r²SCAN+rVV10", "before_relaxation": {"source": "a calculated one from the Alexandria database", "space_group": "R-3m", "cell": {"a": 8.353, "c": 21.538}, "sites": [["Y", "6c", 0, 0, 0.2364], ["Y", "18h", 0.1643, 0.8357, 0.0952], ["Pt", "9d", 0.5, 0, 0.5], ["Te", "3a", 0, 0, 0], ["Te", "9e", 0.5, 0, 0], ["S", "3b", 0, 0, 0.5]]}}, "values": {"formation_energy_eV_per_atom": -1.545, "energy_above_hull_meV_per_atom": 59, "cohesive_energy_eV_per_atom": 5.68, "band_gap_eV": 0.0, "states_at_fermi_level_per_eV_per_atom": 0.67, "unenhanced_sommerfeld_coefficient_mJ_per_K2_per_mol_of_atoms": 1.57, "density_g_per_cm3": 7.2, "volume_Å3_per_atom": 26.52, "magnetic_order": "none", "formation_energy_with_spin_orbit_eV_per_atom": -1.541, "band_gap_with_spin_orbit_eV": 0.0, "states_at_fermi_level_with_spin_orbit_per_eV_per_atom": 0.59, "dimensions_of_bonding": 3, "is_polar": false, "nearest_neighbours_Å": {"Y–Pt": 2.82, "Y–S": 2.87, "Y–Te": 3.11}, "neighbours": {"Y1": "3 Pt at 2.82 Å and 3 Te at 3.17 Å", "Y2": "2 Pt at 2.82 Å, 1 S at 2.87 Å and 3 Te (1 at 3.11 and 2 at 3.16 Å)", "Pt": "6 Y at 2.82 Å [octahedron, angles 85 to 95°]", "Te1": "6 Y at 3.11 Å [TeY₆ octahedron, angles 82 to 98°]", "Te2": "6 Y (4 at 3.16 and 2 at 3.17 Å) [TeY₆ octahedron, angles 82 to 98°]", "S": "6 Y at 2.87 Å [SY₆ octahedron, angles 86 to 94°]"}, "shortest_distances_of_other_pairs_Å": {"Y–Y": 3.83}, "lowest_mixture_of_other_formulas": [{"formula": "Y6PtTe5", "space_group": "C2/m", "share_of_atoms": 0.45, "formation_energy_eV_per_atom": -1.583, "structure_is_from": "Alexandria"}, {"formula": "YPt", "space_group": "Pnma", "share_of_atoms": 0.3, "formation_energy_eV_per_atom": -1.322, "structure_is_from": "the Materials Project"}, {"formula": "Y2TeS", "space_group": "P6_3/mmc", "share_of_atoms": 0.25, "formation_energy_eV_per_atom": -1.982, "structure_is_by_analogy": true}], "energy_above_that_mixture_meV_per_atom": 59}, "notes_on_the_results": {"notes": ["Through its 3 Te, Y1 shares edges with 3 Y, and corners with 9 Y (Y–Te–Y 82 to 180°). Through its 3 Te and 1 S, Y2 shares edges with 5 Y, and corners with 10 Y (Y–S/Te–Y 82 to 180°). That count leaves out Pt.", "The formation energy is relative to hcp Y (ferromagnetic in r²SCAN+rVV10, unlike the real metal; the moments lower that metal by about 40 meV per Y atom), fcc Pt, trigonal Te and orthorhombic S₈.", "No lower state came from starting with parallel or opposed spins."], "on_the_method": {"known_error": "On compounds with a large volume per atom in our tests, it missed measured formation enthalpies by 0.06 eV per atom and volumes by 1.7% on average. Its competing phases and elements may have used any of our builds. Put on one zero, their energies agreed within 0.13 meV per atom in nine of ten, but about one magnetic run in fifty ended in another state."}}, "run_times": {"relaxation_and_ground_state": ["The learned potential PET-MAD, first guess at the structure, which DFT may not use (16 atoms): 8 s on 4 vCPUs (AMD EPYC).", "r²SCAN+rVV10 single point, 3 runs (16 atoms): from 24 s (98 k-points, light settings) to 29 s (3×3×3 k-mesh, spin-polarised) on 4 vCPUs (Intel Xeon), summing to 81 s.", "r²SCAN+rVV10 single point, 9 runs: from 9 s (16 atoms, 108 k-points, spin-polarised, light settings) to 45 s (16 atoms, 8×8×8 k-mesh) on 16 vCPUs, summing to 4.2 min.", "r²SCAN+rVV10 relaxation (16 atoms, 108 k-points, 4 steps): 22 s on 16 vCPUs (Intel Xeon).", "r²SCAN+rVV10 single point with band energies (16 atoms, 5×5×5 k-mesh, bands at 65 k-points): 15 s on 16 vCPUs (AMD EPYC).", "r²SCAN+rVV10 single point with density of states (16 atoms, 4×4×4 k-mesh, 8×8×8 k-mesh for the density of states): 11 s on 16 vCPUs (AMD EPYC).", "r²SCAN+rVV10+SOC single point with density of states (16 atoms, 4×4×4 k-mesh, 8×8×8 k-mesh for the density of states): 30 s on 16 vCPUs (AMD EPYC).", "Together these used 94 vCPU-minutes."]}}